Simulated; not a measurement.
{"subject": "SiGe with Se on 6.25% of the Si sites (1.5×10²¹ cm⁻³)", "series": ["Dopants on 6.25% of the Si sites of SiGe (1.5×10²¹ cm⁻³)", "Se on Si in SiGe"], "host": {"name": "SiGe", "space_group": "F-43m", "conventional_vectors_ang": {"a": [5.547, 0.0, 0.0], "b": [0.0, 5.547, 0.0], "c": [0.0, 0.0, 5.547]}, "about": "Its lattice was relaxed beforehand in our DFT code, with r²SCAN. It's an ordered model of an alloy whose real crystals are usually disordered.", "conduction_edge_at": "0.83 of the way from Γ to X", "valence_edge_at": "Γ"}, "cell": {"about": "One neutral dopant in a periodic cell with the undoped lattice, so the dopants form an ordered array, all of them substitutional, with no pairs, clusters or compensating defects. It doesn't show whether so much can be dissolved, or how much of it would be active in a real sample. In particular, one neutral dopant can't form a negative DX centre by taking another's electron.", "formula": "Ge16Si15Se", "nearest_dopants_apart_ang": 9.6, "vectors_ang": [[-5.547, 5.547, 5.547], [5.547, -5.547, 5.547], [5.547, 5.547, -5.547]]}, "structure": {"method": "r²SCAN in VASP 6.6.1 (our patched build), on a k-mesh of 3×3×3, through Γ, with our own optimiser. PBEsol first relaxed 6 starts with no symmetry in a cell of 64 atoms: the dopant on its site, with its neighbours moved out or in, with a bond broken in either of two ways, and shaken. r²SCAN then relaxed the lowest few there, each with the symmetry that it nearly had, and the best once more with no symmetry and a bond stretched. The lowest, and up to three others that might be lower at this concentration, were then relaxed in this cell. A form with less symmetry is taken only if it's lower by about 0.03 eV. In r²SCAN, a dopant whose valence differs from the replaced atom's began with a moment, and unless one is given lost it, or was lower without it. A hybrid's own relaxation, which wasn't run, might trap a carrier that this leaves free.", "known_error": "The search can miss a lower form for a dopant with two or more spare electrons. ", "site": "Si site, beside 4 Ge", "point_group": "-43m", "keeps_the_site's_symmetry": true, "dopant's_move_ang": 0.0, "bonds_ang": ["Ge 2.603", "Ge 2.603", "Ge 2.603", "Ge 2.603"], "the_replaced_atom's_bonds_ang": ["Ge 2.402", "Ge 2.402", "Ge 2.402", "Ge 2.402"], "atoms_near_the_dopant_ang": ["Se 0.000 0.000 0.000", "Ge -1.503 1.503 1.503", "Ge -1.503 -1.503 -1.503", "Ge 1.503 1.503 -1.503", "Ge 1.503 -1.503 1.503", "Si -0.018 -2.791 2.791", "Si -0.018 2.791 -2.791", "Si -2.791 -0.018 2.791", "Si 2.791 2.791 0.018", "Si 2.791 0.018 2.791", "Si -2.791 2.791 -0.018", "Si 0.018 2.791 2.791", "Si 0.018 -2.791 -2.791", "Si 2.791 -0.018 -2.791", "Si 2.791 -2.791 -0.018", "Si -2.791 0.018 -2.791", "Si -2.791 -2.791 0.018"], "other_forms": [{"energy_over_it_eV": 0.45, "site": "Si site, beside 4 Ge", "point_group": "3m", "keeps_the_site's_symmetry": false, "dopant's_move_ang": 0.98, "bonds_ang": ["Ge 2.483", "Ge 2.483", "Ge 2.483", "Ge 3.169"]}]}, "lattice_strain": {"method": "r²SCAN in VASP 6.6.1 (our patched build): the doped cell's stress, less the undoped cell's and corrected for the plane waves' cutoff and the forces left on its atoms, over the host's stiffness. This is the strain that would free the cell, to first order, averaged over the dopant's orientations. It includes the free carriers' own effect. The bands below are at the undoped lattice, and the gap's further change is the undoped host's under this strain, in r²SCAN.", "known_error": "Against measured lattices, for 17 dopants in Si, Ge, diamond, GaAs, GaSb and two oxides, the median error in the strain over the dopants' density was 0.25 Å³, or 9%, with every sign right, which passed our check. In those oxides, Nb's in SrTiO₃ was 1% too large, and Sn's in In₂O₃ 37% too small. It has no layered host.", "mean_linear_strain_percent": 0.405, "linear_strain_over_the_dopants'_density_ang3": 2.77, "gap's_further_change_eV": 0.019}, "bands": {"method": "Each method is a self-consistent run in VASP 6.6.1 (our patched build) on the structure above, with a Gaussian smearing of 0.08 eV and no spin–orbit coupling. Our own script unfolds its orbitals by projecting them on the host's Bloch states. A doped cell's band edge is where most of the weight of the host's edge state has gone, so the dopant's own states may lie in the gap beyond it. Where the dopant splits degenerate states, an edge or valley is the mean of those that fold onto one k-point of the cell. Changes are from the same cell with no dopant, and an edge's own shift is against the mean potential at the cores of the host's atoms beyond the dopant's neighbours. A share on an atom is that of the weight within all the atoms' spheres. Carriers count as free where over half of their orbital (or 35%, if that gives a whole number of them) lies on the host's few states nearest the edge, or nearly all on its nearest dozen, and the edge itself holds some. Two filled orbitals that share one such state evenly count as one. The plane waves reach 330 eV, with the PAW files Ge_GW, Se_GW and Si_GW. Levels are from the doped cell's valence edge, and their ranges are over the k-points that were run. The dopant's own are the states with over a quarter of their weight on it, within the energies that were looked at. For these levels, an edge that isn't well defined is taken as the undoped cell's, aligned by the potential at the cores, or, in a cell with no free carriers or partly filled band, as its lowest empty level, if that is higher.", "known_error": "Which of a dopant's carriers are bound, and its own levels, weren't checked against measurements, and one dopant in a cell can't be a mixture of charge states. Mo on 6.25% of In₂O₃'s In sites has no free electrons here in HSE06, though measured Mo-doped films have 2 to 5×10²⁰ cm⁻³. In our tests on F in ZnO and Al in Si, a cutoff of 620 eV with finer grids moved the meta-GGAs' change of gap, Fermi level and mass by at most 1%. For Al in 54 atoms of Si, a finer k-mesh moved HSE06's by 3%, 1% and under 1%. The array's shape matters. For 147 dopants in two shapes of cell, scaled to one concentration, r²SCAN's change of gap differed by a median of 0.012 eV (28% of it), and for one in ten by over 0.04 eV, or more than its own size.", "HSE06, a screened hybrid": {"k_mesh": "2×2×2, shifted off Γ", "spin": "It was run without spin.", "outcome": "The dopant mixes so strongly with the host's conduction band that its electrons are neither clearly free nor clearly bound, so they are given no number, Fermi level or mass.", "undoped_gap_eV": 1.091, "conduction_edge": {"note": "It isn't well defined, since the dopant spreads its weight over levels that lie well apart.", "split_between": [{"shift_eV": -0.459, "weight_percent": 50}, {"shift_eV": 0.152, "weight_percent": 45}]}, "valence_edge": {"shift_eV": -0.192, "weight_kept_percent": 93, "on_the_dopant_percent": 3.6}, "gap_between_the_cell's_filled_and_empty_bands_at_the_k_points_run_eV": 0.049, "next_valleys": [{"band": "conduction", "at": "L", "from_the_edge_when_undoped_eV": 0.426, "change_eV": null}], "impurity_bands_in_the_gap": [{"range_at_its_few_k_points_eV": [0.47, 1.22], "on_the_dopant_percent": 11, "on_its_neighbours_percent": 39, "can_hold_electrons": 2}], "energies_looked_at_eV": [-1.0, 3.3], "notes": ["Its k-mesh is too coarse to give a wide band's mean level or filling, and may part one such band into several entries."]}, "r²SCAN, a meta-GGA": {"k_mesh": "6×6×6, shifted off Γ", "spin": "It was run without spin.", "outcome": "The dopant mixes so strongly with the host's conduction band that its electrons are neither clearly free nor clearly bound, so they are given no number, Fermi level or mass.", "undoped_gap_eV": 0.774, "conduction_edge": {"note": "It isn't well defined, since the dopant spreads its weight over levels that lie well apart.", "split_between": [{"shift_eV": -0.343, "weight_percent": 57}, {"shift_eV": 0.188, "weight_percent": 38}]}, "valence_edge": {"shift_eV": -0.193, "weight_kept_percent": 92, "on_the_dopant_percent": 4.0}, "gap_between_the_cell's_filled_and_empty_bands_at_the_k_points_run_eV": -0.026, "next_valleys": [{"band": "conduction", "at": "L", "from_the_edge_when_undoped_eV": 0.421, "change_eV": null}], "impurity_bands_in_the_gap": [{"mean_eV": 0.81, "range_eV": [0.27, 1.01], "filled_percent": 97, "on_the_dopant_percent": 12, "on_its_neighbours_percent": 43, "can_hold_electrons": 2}], "energies_looked_at_eV": [-1.0, 2.8], "notes": ["The cell's own gap is negative, as its filled and empty bands overlap."]}, "TASK, a meta-GGA made for band gaps": {"k_mesh": "6×6×6, shifted off Γ", "spin": "It was run without spin.", "outcome": "The dopant mixes so strongly with the host's conduction band that its electrons are neither clearly free nor clearly bound, so they are given no number, Fermi level or mass.", "undoped_gap_eV": 1.105, "conduction_edge": {"note": "It isn't well defined, since the dopant spreads its weight over levels that lie well apart.", "split_between": [{"shift_eV": -0.439, "weight_percent": 49}, {"shift_eV": 0.139, "weight_percent": 44}]}, "valence_edge": {"shift_eV": -0.203, "weight_kept_percent": 93, "on_the_dopant_percent": 4.0}, "gap_between_the_cell's_filled_and_empty_bands_at_the_k_points_run_eV": 0.067, "next_valleys": [{"band": "conduction", "at": "L", "from_the_edge_when_undoped_eV": 0.541, "change_eV": null}], "impurity_bands_in_the_gap": [{"mean_eV": 1.03, "range_eV": [0.52, 1.23], "filled_percent": 99, "on_the_dopant_percent": 13, "on_its_neighbours_percent": 46, "can_hold_electrons": 2}], "energies_looked_at_eV": [-1.1, 3.1]}, "LAK, a meta-GGA made for gaps and bonding": {"k_mesh": "6×6×6, shifted off Γ", "spin": "It was run without spin.", "outcome": "The dopant mixes so strongly with the host's conduction band that its electrons are neither clearly free nor clearly bound, so they are given no number, Fermi level or mass.", "undoped_gap_eV": 1.112, "conduction_edge": {"note": "It isn't well defined, since the dopant spreads its weight over levels that lie well apart.", "split_between": [{"shift_eV": -0.385, "weight_percent": 50}, {"shift_eV": 0.149, "weight_percent": 44}]}, "valence_edge": {"shift_eV": -0.184, "weight_kept_percent": 94, "on_the_dopant_percent": 3.8}, "gap_between_the_cell's_filled_and_empty_bands_at_the_k_points_run_eV": 0.055, "next_valleys": [{"band": "conduction", "at": "L", "from_the_edge_when_undoped_eV": 0.45, "change_eV": null}], "impurity_bands_in_the_gap": [{"mean_eV": 1.06, "range_eV": [0.56, 1.25], "filled_percent": 99, "on_the_dopant_percent": 13, "on_its_neighbours_percent": 45, "can_hold_electrons": 2}], "energies_looked_at_eV": [-1.0, 3.0]}}, "run_times": ["PBEsol relaxation of a doped cell in VASP, 6 runs (64 atoms): 242 to 342 s each on 8 vCPUs (AMD EPYC, Intel Xeon).", "r²SCAN relaxation of a doped cell in VASP, 3 runs (64 atoms): 478 to 591 s each on 16 vCPUs (AMD EPYC).", "r²SCAN relaxation of a doped cell in VASP (64 atoms): 954 s on 32 vCPUs (AMD EPYC).", "r²SCAN relaxation of a doped cell in VASP, 2 runs (32 atoms): 249 to 355 s each on 8 vCPUs (AMD EPYC).", "r²SCAN bands of the doped cell in VASP (32 atoms): 423 s on 8 vCPUs (AMD EPYC).", "r²SCAN stress of the doped cell in VASP (32 atoms): 347 s on 8 vCPUs (AMD EPYC).", "r²SCAN stress of the undoped cell in VASP (32 atoms): 295 s on 8 vCPUs (AMD EPYC).", "r²SCAN bands of the undoped cell in VASP (32 atoms): 483 s on 8 vCPUs (AMD EPYC).", "r²SCAN bands of the undoped cell with carriers in a uniform background in VASP (32 atoms): 500 s on 8 vCPUs (AMD EPYC).", "TASK bands of the doped cell in VASP (32 atoms): 367 s on 8 vCPUs (AMD EPYC).", "TASK bands of the undoped cell in VASP (32 atoms): 493 s on 8 vCPUs (AMD EPYC).", "TASK bands of the undoped cell with carriers in a uniform background in VASP (32 atoms): 432 s on 8 vCPUs (AMD EPYC).", "LAK bands of the doped cell in VASP (32 atoms): 399 s on 8 vCPUs (AMD EPYC).", "LAK bands of the undoped cell in VASP (32 atoms): 402 s on 8 vCPUs (AMD EPYC).", "LAK bands of the undoped cell with carriers in a uniform background in VASP (32 atoms): 445 s on 8 vCPUs (AMD EPYC).", "HSE06 bands of the doped cell in VASP (32 atoms): 603 s on 16 vCPUs (AMD EPYC).", "HSE06 bands of the undoped cell in VASP (32 atoms): 517 s on 16 vCPUs (AMD EPYC).", "HSE06 bands of the undoped cell with carriers in a uniform background in VASP (32 atoms): 551 s on 16 vCPUs (AMD EPYC)."]}